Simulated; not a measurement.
{"formula": "Mg2ZnS3", "space_group": "Cc", "property": "point defect", "of": {"defect": "Al on Mg's site", "site": ["Mg", "4a", 0, 0.0836, 0]}, "method": {"name": "HSE06 supercell at one k-point, with the atoms held where r²SCAN left them after a search in PBEsol, and corrected for its size", "program": "VASP 6.6.1, with our DFT code for the band gap and the permittivities, and pydefect 0.10.1 for the correction"}, "notes": ["Only the nearest neighbours are listed, so longer bonds may be left out.", "The remaining notes are on the crystal's structure and ground state.", "The gap in r²SCAN is typically 20 to 30% too narrow, by our tests."], "caution": "Some of these results are doubtful; see the notes after them.", "structure": {"cell": {"a": 6.821, "b": 11.833, "c": 6.811, "beta": 109.32}, "sites": [["Mg", "4a", 0, 0.0836, 0], ["Mg", "4a", 0.001, 0.2529, 0.5003], ["Zn", "4a", 0.0017, 0.4187, 0.0016], ["S", "4a", 0.3662, 0.4156, 0.1202], ["S", "4a", 0.3795, 0.2439, 0.6211], ["S", "4a", 0.3816, 0.0777, 0.1346]], "relaxed_in": "r²SCAN", "starting_structure": "a calculated one from the Alexandria database"}, "values": {"host_band_gap_eV": 4.1, "stable_charges": [1, -1], "further_charges_may_be_stable": true, "transition_levels": [{"charges": "+1/-1", "above_valence_band_eV": 3.92, "below_conduction_band_eV": 0.18}]}, "ground_state": {"method": "r²SCAN", "program": "our DFT code", "energy_above_hull_meV_per_atom": 31, "magnetic_order": "none"}, "notes_on_the_results": {"notes": ["Charges from +1 to −1 were calculated, in a supercell of 48 atoms whose images lie 10.4 Å apart. There, at one mean-value k-point, away from Γ, VASP relaxed 13 defect structures with PBEsol, and then, with r²SCAN, the best at each charge that the defect held. A relaxation stops, often at its first step in the second functional, once it is predicted to gain under 4 meV more in the first or 8 meV in the second, and that gain is counted. One that runs out of steps may have up to 50 meV left. The size correction (after Kumagai and Oba) uses a static permittivity of 7.0. Of two sites it is on the one that is lowest at a charge of +1, by 0.00 eV in PBEsol. Its other charges were started only there, and on another site its levels may differ.", "VASP then ran HSE06 on three of the defect's structures and on the perfect cell, with the atoms held. Those are the states that were stable in r²SCAN or might become so, and the hybrid hasn't tested any other charge. The valence-band top is the perfect cell's highest level, moved by r²SCAN's step from its k-point to the true top, and the gap of 4.1 eV is HSE06's by our DFT code.", "As the Fermi level rises through the gap, the defect's charge goes from +1 to −1. (+1/−1) lies 3.92 eV above the valence-band top and 0.18 eV below the conduction-band bottom. It takes more than one electron at once (negative U), and there the charge 0 lies 0.11 eV higher by a hydrogen-like estimate.", "Counting from the valence-band top, the study from r²SCAN's energies, in the same gap, has (+1/0) at 3.83 eV; (0/−1) at 3.92 eV. That study's energy at a charge of 0 isn't plain r²SCAN's, whose self-interaction tends to spread a carrier. The trapped electron's energy is taken from its orbital, as calculated in the same structure without that carrier. Not all of that study's levels are settled.", "At a charge of +1, it has 4 S at 2.29 Å, where Mg had 4 S at 2.45 Å. At a charge of −1, it has 4 S at 2.34 to 2.63 Å and 1 Zn at 2.52 Å, where Mg had 4 S at 2.45 Å, and lies 0.6 Å off the site, and one Zn atom has moved 1.3 Å towards the defect's site.", "A charge of 0 came out stable in r²SCAN, and here its energy is only an estimate, so the level that skips it may be false.", "HSE06 often makes so wide a gap too narrow, by a few tenths of an eV or, in the widest, by over 2 eV, so levels may lie further from one edge or both than is given, and one just inside the true gap may be missed."], "on_the_method": {"known_error": "Twenty donors' levels were 0.13 eV from measured ones on average, but the eight deeper than 0.1 eV were 0.3 off and the worst 1.2."}}, "run_times": {"this_property": ["Our DFT code, r²SCAN single point (12 atoms, 36 k-points): 10 s on 4 vCPUs (Intel Xeon Platinum 8488C).", "Our DFT code, HSE06 single point with band energies (12 atoms, 3×3×3 k-mesh, bands at 2 k-points): 57 s on 16 vCPUs (AMD EPYC).", "Our DFT code, r²SCAN single point with band energies (12 atoms, 80 k-points, bands at 4 k-points): 16 s on 4 vCPUs (Intel Xeon 6975P-C).", "Our DFT code, r²SCAN DFPT Γ-point phonons, permittivity and Born charges with their ground state (12 atoms, 36 k-points, further k-points of its own for the field's response): 44 s on 16 vCPUs (AMD EPYC).", "pydefect, finite-size charge corrections, 17 runs: 2 to 5 s each on 4 vCPUs (AMD EPYC), summing to 53 s.", "Its runs, timed or not, include those on the perfect crystal, and the semilocal search for the defect's structures."]}}